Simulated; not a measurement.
{"film": "amorphous Ga–Zn oxide (Ga:Zn = 1:5)", "defect": "one H in an oxygen vacancy", "series": "Single H atoms in oxygen vacancies in amorphous Ga–Zn oxide (Ga:Zn = 1:5), from site to site", "method": "Plane-wave PAW DFT in our DFT code, at the one k-point (¼, ¼, ¼) and at the film's own fixed lattice. r²SCAN found the structures, with the middle of a smooth cutoff at 330 eV in the searches and then at 540 eV. HSE06, DD-PBE0 and HISS are single points at those structures, at 510 eV. DD-PBE0 has 1/ε∞ = 0.288 of exact exchange, by the film's calculated ε∞, and HISS is a double range-separated hybrid. An even number of electrons was relaxed without spin, and then tested for a lower magnetic state in r²SCAN, but in the hybrids only at saddles with a narrow gap. \"HSE06, relaxed\" is no single point, but has each structure converged again in HSE06. At each charge DFT relaxed starting structures about the site, and for a full shell that stayed there a learned potential proposed more. The lowest form at the site was taken, which needn't be the lowest in the cell. Where hops were searched, it then settled, step by step, into any lower minimum that it reaches with its electrons kept, either over less than 0.2 eV or, if that minimum is no hop away, by a way no higher than its lowest hop. Values are for the settled form unless they say otherwise. Only forms with the H on metal were searched, and a hydroxyl beside trapped electrons may lie lower. Further electrons count as the defect's if a metal within 4.2 Å of the H has a good share of them, so their trap may be a new bond beside it. Some starts at −1 moved metals or an O by 1 to 3 Å to make room for one, and how fast such a form arises is unknown. The learned potential followed up only the first round of those starts, and only where that gave a new or lower form. A formation energy has the Fermi level at the conduction edge, counts O from ½O₂ and H from ½H₂ at rest, and has Kumagai and Oba's correction for a charge's images. A level (q/q′) is the Fermi level at which those charges tie. Levels are counted from the same method's conduction edge in the perfect cell, with its atoms at rest, so a negative one is in the gap and a positive one in the band. That edge is at Γ, from a 2×2×2 mesh. Electrons that spread over more than a quarter of the atoms are the band's, and give no value. Atoms' shares and charges, lengths and harmonic wavenumbers are r²SCAN's. A free energy adds the ideal gas and three modes for each atom that comes or goes, and no other change in the film's vibrations or edges. To see whether the glass itself had relaxed, each full shell's form was undone, with any missing O put back in the best of up to 25 holes. A form one hop away wasn't, and may include such a gain. It's the end of one of the lowest few hops, and others may end lower. In, Ga and Zn count as bonded to O within 2.65, 2.35 and 2.5 Å, and to H within 2.45, 2.2 and 2.25. A bond to O is broken or made if it passes that by 0.15 Å on both sides. Coordinates are in Å from the O, the vacant site, the H or the middle of two H.", "film's_making": "The film is modelled by 7 cubic, periodic and stoichiometric cells of 150 atoms, with no surface and no hydrogen of their own. A learned potential cooled each from a melt, at 30 K/ps from 1,900 to 700 K, at no pressure. Most compositions were cooled more slowly, but those like this one then tend to crystallise. 1 more of this film's cells was dropped for beginning to crystallise. r²SCAN relaxed the cells to zero pressure, though a cube keeps a shear stress of about 1 GPa, and aged them: it put a vacancy (neutral, and +2) or a proton at each O, or a hydride beside each metal atom, relaxed, undid that and relaxed again, and kept any form that was over 0.04 eV lower with no O–O or metal–metal bond. A wider search can still find lower ones. A sputtered or ALD film isn't made so, and its structure may differ.", "known_errors": "At 34 sites r²SCAN's search was repeated with twice the effort and another seed. Of their 60 forms, 49 kept their energy within 0.05 eV. Seven came out lower, by up to 0.4 eV (about 30% of r²SCAN's gap), and four higher, by up to 0.75. Forms in five compositions were relaxed again in cells eight times as large, in r²SCAN at the lower cutoff and with no new search. Some bare vacancies then gave their electrons to the band, and fell by 0.4 to 1.5 eV (30% of r²SCAN's gap or more), so the small cell can hold forms that a film wouldn't. They were all three neutral ones whose filled level lay within 0.3 eV of the conduction edge, three of 13 from there to 0.7, and seven of nine at +1 within 0.6, but none of 13 deeper forms. With electrons kept at the defect, 39 levels moved by 0.05 eV (root mean square; 4% of that gap), and 81 formation energies by 0.06, but 20 others, in which more than five atoms move over 0.5 Å, by 0.18 (15%). At the same structures, 16 r²SCAN levels differed in VASP by 0.04 eV, and 40 formation energies by 0.07 (root mean squares; 3 and 5% of the gap). From each method's conduction edge, 29 levels lay on average 0.57 eV higher in r²SCAN than in the RPA with G₀W₀'s edge, and 0.40 higher in HSE06 (19 and 14% of G₀W₀'s gap). DD-PBE0's and HISS's differed from the RPA's by 2 and 5% of it (root mean squares), though their gaps are 17% wider. Those tests were made before starts that rearrange the film were added at −1. With about twice the starts, that form's energy then stayed within 0.05 eV at 11 of 16 sites, fell at two, by up to 0.7 eV (about half of r²SCAN's gap), and rose at three, by up to 0.5. In cells eight times as large, 20 forms with two electrons trapped beside one H were relaxed again too. Five of the nine whose filled level lay over r²SCAN's conduction edge or within 0.3 eV of it gave them to the band, but none of 11 deeper ones. With their electrons kept, their levels moved by 0.05 eV (root mean square; 3% of r²SCAN's gap). ", "lab_check": "We found no measured thermodynamic level or formation energy of this defect in an amorphous film, so those and their trends with composition are unchecked. In crystalline ZnO, r²SCAN makes H on an O site a shallow donor, as is observed. Five of hydrogen's harmonic wavenumbers in crystalline ZnO and In₂O₃ were 5.3% from measured ones in r²SCAN (root mean square, with the stretches' anharmonicity taken out), which just misses our bar of 5%. This defect's two were 8% low and 5% high. HSE06's gap of amorphous InGaZnO₄ is 21% under measured ones, and DD-PBE0's and HISS's are 8 to 9% over.", "cell": {"atoms": "Ga12 Zn60 O78", "side_Å": 12.43, "film's_density_g/cm³": 5.27}, "site": "cell 2, site 108 (Zn4), an O that was chosen at random, apart from its cell's others, but its defect then led to a lower form of the cell, in which it needn't be a typical one", "that_O_in_the_perfect_film": {"its_metals_(and_how_many_O_each_has)": "Zn at 1.96 Å (3 O), Zn at 1.96 Å (4 O), Zn at 1.97 Å (4 O), Zn at 2.24 Å (5 O)", "Bader_charge_e": -1.27, "electron's_potential_energy_over_the_mean_at_O_eV": 0.28, "atoms_within_3.5_Å_xyz": "O 0.00 0.00 0.00; Zn -1.37 1.18 -0.75; Zn 1.74 0.12 -0.89; Zn -0.89 -1.68 -0.51; Zn -0.08 -0.85 2.07; O -1.79 -1.79 1.33; O 1.69 -0.22 2.46; O -1.86 -1.29 -2.11; O -3.16 0.49 -0.23; O 1.51 0.96 -2.69; O 3.07 1.29 0.32; O -0.80 2.71 -1.79; O 0.13 -3.33 -0.55; O 2.51 -1.76 -1.52"}, "cell's_gap_eV": {"r²SCAN": 1.21, "HSE06": 2.43, "DD-PBE0": 3.51, "HISS": 3.31, "HSE06, relaxed": 2.45}, "calculated_static_permittivity_in_the_correction": 11.1, "charges": [{"charge": "+1", "starting_structures": "28", "hydrogen_is": "H on metal", "hydrogen": [{"nearest_O_Å": 2.89, "its_metals": "Zn at 1.67 Å (3 O), Zn at 1.68 Å (3 O)", "Bader_charge_e": -0.43}], "from_the_chosen_site_Å": 0.46, "film's_change": {"furthest_move": "Zn by 1.28 Å", "move_over_0.5_Å": "6 Zn and 5 O", "bonds_broken": "3 Zn–O", "bonds_made": "5 Zn–O"}, "H's_wavenumbers_cm⁻¹": [1574, 986, 507], "of_which_the_images'_correction_in_r²SCAN_eV": 0.16, "to_add_for_a_free_energy_eV": {"note": "Those two gases can't be in equilibrium together. In H₂, water sets a far lower potential for O, which wasn't calculated."}}, {"charge": "0", "starting_structures": "9, of which 4 gave electrons to the conduction band and 1 trapped their charge elsewhere in the film", "hydrogen_is": "H on metal", "hydrogen": [{"nearest_O_Å": 2.825, "its_metals": "Zn at 1.64 Å (2 O), Zn at 2.25 Å (4 O)"}], "trapped_electrons": {"of_the_highest_filled_level": "Zn with 2 O has 27% (and gains 0.41 e), Zn with 3 O has 17% (and gains 0.26 e)", "closest_of_those_metals": "Zn–Zn at 2.65 Å, against 3.22 in the perfect film"}, "from_the_chosen_site_Å": 1.53, "film's_change": {"furthest_move": "Zn by 0.81 Å", "move_over_0.5_Å": "1 Zn", "bonds_broken": "1 Zn–O"}, "trapped_electrons'_Kohn–Sham_level_eV": {"HSE06": -1.12, "DD-PBE0": -2.09, "HISS": -1.71, "HSE06, relaxed": -1.04}}, {"charge": "−1", "starting_structures": "62, of which 38 gave electrons to the conduction band and 1 trapped their charge elsewhere in the film", "hydrogen_is": "H on metal", "hydrogen": [{"nearest_O_Å": 2.745, "its_metals": "Zn at 1.72 Å (2 O), Zn at 1.80 Å (3 O)", "Bader_charge_e": -0.46}], "trapped_electrons": {"of_the_highest_filled_level": "Zn with 2 O has 19% (and gains 0.59 e), Zn with 3 O has 15% (and gains 0.43 e), Zn with 2 O has 9% (and gains 0.32 e)", "closest_of_those_metals": "Zn–Zn at 2.41 Å, against 3.22 in the perfect film"}, "from_the_chosen_site_Å": 1.85, "film's_change": {"furthest_move": "Zn by 0.86 Å", "move_over_0.5_Å": "2 Zn", "bonds_broken": "1 Zn–O"}, "atoms_within_3.5_Å_xyz": "H 0.00 0.00 0.00; Zn -0.33 0.01 -1.69; Zn 0.01 0.31 1.77; Zn 0.67 -2.03 1.01; O 1.56 1.47 1.71; O -1.70 1.19 1.87; O -2.30 -0.63 -1.50; O -0.84 -2.83 -0.08; O 2.41 -1.26 1.14; Ga -1.77 2.41 0.54; O -0.37 -1.44 2.68; O -0.31 3.04 -0.45; Zn 0.06 -2.61 -1.89; Zn 1.60 2.79 0.17; O 0.09 1.60 -2.83; Zn 3.17 0.46 1.05; Zn -2.67 -2.21 -0.46", "H's_wavenumbers_cm⁻¹": [1415, 656, 558], "trapped_electrons'_Kohn–Sham_level_eV": {"HSE06": -1.15, "DD-PBE0": -2.11, "HISS": -1.69, "HSE06, relaxed": -1.09}, "of_which_the_images'_correction_in_r²SCAN_eV": 0.12, "to_add_for_a_free_energy_eV": {"for its H, against 0.05 bar of H₂": {"100 °C": 0.28}, "note": "Those two gases can't be in equilibrium together. In H₂, water sets a far lower potential for O, which wasn't calculated."}}], "stable_charge_at_the_conduction_edge,_before_any_hop": {"r²SCAN": "+1", "HSE06": "+1", "DD-PBE0": "+1", "HISS": "+1", "HSE06, relaxed": "+1"}, "those_methods_agree_on_it": true, "notes": ["Adding this defect and undoing it lowered the cell by 0.32 eV in r²SCAN, so the search began again from the lower cell, in which the chosen O may have moved, and all values are counted from that.", "At charge +1, the film doesn't go back once the defect is undone, but in r²SCAN stays 0.25 eV over where it began.", "At charge 0, in r²SCAN, the highest filled level lies over the conduction edge or within 0.6 eV of it, so in a larger cell the band may take its electrons."], "note_on_the_runs": "A run of rough relaxations has up to four, with the time of all and the steps of the longest.", "run_times": ["rough r²SCAN relaxations of a search, in our DFT code, 59 runs (150 atoms): 48 to 1,974 s each on 4 vCPUs (AMD EPYC, AMD EPYC 9755, Intel Xeon).", "relaxations with a learned potential, and not DFT, 4 runs (150 atoms): 4 to 7 s each on one shared H100.", "r²SCAN relaxation and single point, in our DFT code, 4 runs (150 atoms): 187 to 417 s each on 8 vCPUs (AMD EPYC, AMD EPYC 9755, Intel Xeon).", "rough r²SCAN relaxations of a search, in our DFT code, 13 runs (150 atoms): 140 to 677 s each on 8 vCPUs (AMD EPYC 9755).", "rough r²SCAN relaxations of a search, in our DFT code, 27 runs (150 atoms): 8 to 66 s each on one H100.", "r²SCAN relaxation and single point, in our DFT code, 2 runs (150 atoms): 16 to 17 s each on one H100.", "single points in HSE06, DD-PBE0, HISS, with the search for lower states, in our DFT code, 4 runs (150 atoms): 40 to 135 s each on one H100.", "HSE06 relaxation and single point, in our DFT code, 4 runs (150 atoms): 21 to 54 s each on one H100.", "r²SCAN force constants by finite differences, in our DFT code, 3 runs (150 atoms): 189 to 260 s each on 8 vCPUs (AMD EPYC, AMD EPYC 9755).", "the molecule O₂ in each method, in our DFT code (2 atoms): 270 s on 8 vCPUs (AMD EPYC).", "the molecule H₂ in each method, in our DFT code (2 atoms): 46 s on one H200.", "single points in r²SCAN, HSE06, DD-PBE0, HISS, with the search for lower states, in our DFT code (150 atoms): 103 s on one H100.", "single points in HSE06, with the search for lower states, in our DFT code (150 atoms): 36 s on one H100."]}